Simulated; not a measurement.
{"formula": "Ba3Fe2TiO9", "space_group": "P-3m1", "property": "refractive index and optical absorption", "method": {"name": "r²SCAN+U by independent particles, moved to HSE06's gap, without excitons, local fields, phonons or spin–orbit coupling", "program": "dft", "known_error": "We have no test on magnets, and in our tests on 54 other crystals with direct gaps over 1.2 eV, it missed the refractive index measured below the gap by 3% on average."}, "notes": ["In a magnet one shift for all transitions is crude, and those within an ion's own shell, which colour many such crystals, are missing.", "The onsets share the error of HSE06's gap. In our tests on 44 magnetic insulators of 3d metals, HSE06 missed the measured gap, mostly an edge of absorption, by 0.7 eV on average, and was usually too wide.", "The remaining notes are on the crystal's structure and ground state.", "In our tests on oxides, the gap in r²SCAN with a U missed measured ones by 0.5 eV on average, and was about as often too wide as too narrow.", "r²SCAN+U can choose the wrong magnetic order, or give one to a crystal that really has none."], "values": {"refractive_index_at_long_wavelengths": 2.59, "electronic_permittivity": 6.7, "refractive_index_at_589_nm": 4.05, "refractive_index_at_589_nm_by_polarisation": {"across c": 4.04, "along c": 4.07}, "birefringence_at_long_wavelengths": 0.059, "birefringence_at_589_nm": 0.031, "abbe_number": null, "onset_of_direct_absorption_at_1_per_μm_eV": 1.75, "onset_above_band_gap_eV": 0.18, "onset_of_direct_absorption_at_10_per_μm_eV": 2.1, "direct_absorption_at_589_nm_per_μm": 10, "efficiency_of_an_ideal_solar_cell_0.5_μm_thick_by_direct_absorption_percent": 24.6}, "structure": {"cell": {"a": 5.699, "c": 13.916}, "sites": [["Ba", "2c", 0, 0, 0.2451], ["Ba", "2d", "1/3", "2/3", 0.0888], ["Ba", "2d", "1/3", "2/3", 0.4049], ["Fe", "1a", 0, 0, 0], ["Fe", "1b", 0, 0, 0.5], ["Fe", "2d", "1/3", "2/3", 0.8442], ["Ti", "2d", "1/3", "2/3", 0.6506], ["O", "6i", 0.1709, 0.8291, 0.9185], ["O", "6i", 0.1684, 0.8316, 0.5841], ["O", "6i", 0.4801, 0.5199, 0.7571]], "relaxed_in": "r²SCAN+U (U = 2.5 eV on Fe and 1.4 eV on Ti)", "starting_structure": "a calculated one from the Materials Project"}, "ground_state": {"method": "r²SCAN+U", "program": "dft", "energy_above_hull_meV_per_atom": 15, "magnetic_order": "ferrimagnetic"}, "notes_on_the_results": {"notes": ["Every transition is moved up by 0.76 eV, which makes the least direct gap 1.71 eV, as in HSE06. The band gap in HSE06 is 1.57 eV, and without a phonon or the flip of a spin nothing is absorbed between the two.", "The transition across r²SCAN+U's least direct gap, at M, is forbidden or nearly so: its Kane energy 2|p|²/m is under 0.01 eV. The first transition at that point whose mean Kane energy is 1 eV or more lies 1.97 eV higher.", "Up to 9 eV, the mean ε₂, smoothed by 0.1 eV, has peaks of 9.5 at 2.2 eV, 5.2 at 3.7 eV, 3.4 at 5.8 eV and 3.7 at 7.6 eV.", "Light of 589 nm lies above the direct gap, so the index there is the real part of a complex one, which we haven't tested and which can change fast with the wavelength. The mean index doesn't rise from 656 nm to 486, where it is 3.16 and 2.44, so it has no Abbe number.", "Sunlight (AM1.5G) offers 26.6 mA/cm² above the band gap of 1.57 eV, of which a film 500 nm thick on a mirror, with no reflection at its front, absorbs 21.1 by direct transitions. With only the radiative loss of a perfect absorber with that gap, a film's efficiency would be 24.6%.", "The remaining notes are on the crystal's structure and ground state.", "Another structure of this formula, one from the Materials Project in space group P6_3mc, lies 5 meV per atom below the crystal."]}, "run_times": {"this_property": ["HSE06 single point with band energies (30 atoms, 36 k-points, bands at 4 k-points, spin-polarised): 2.1 min on 16 vCPUs (AMD EPYC).", "r²SCAN+U single point with independent-particle optics (30 atoms, 144 k-points, 277 bands, k·p interpolation between the k-points, spin-polarised): 79 s on 16 vCPUs (AMD EPYC).", "r²SCAN+U single point with independent-particle optics (30 atoms, 144 k-points, 1 k-point for the optics, 98 empty bands, spin-polarised): 60 s on 16 vCPUs (AMD EPYC).", "Together these used 70 vCPU-minutes."]}}